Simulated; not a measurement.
{"formula": "TlZnRuF6", "space_group": "Imma", "property": "Mössbauer parameters", "of": {"nucleus": "99Ru"}, "method": {"name": "r²SCAN", "program": "dft", "known_error": "In our tests its isomer shifts missed 11 measured ones by 0.06 mm/s on average, of a range of 1.9."}, "notes": ["The parameters are for atoms at rest. Velocities are for the γ ray of 89.4 keV. The coupling is eQVzz, for the excited level's tabulated quadrupole moment Q of +231 mb (Stone, IAEA, INDC(NDS)-0833, 2021).", "The hyperfine field rests on the calculated magnetic order, leaves out its orbital and dipolar parts, which can be as large, and isn't given as a value. In our tests on two oxides, with parallel spins, it was 0.9 and 2.9 times the measured one.", "The isomer shift is against Ru metal, from the density at the nucleus by a straight line that is fitted to the measured shifts of 11 sites. Four of those are complex ions, which we calculated in salts of our own choice. We haven't compared this nucleus's calculated couplings with measured ones.", "Spin–orbit coupling is left out, which can move the gradients at and beside Tl. In our tests it moved some heavy elements' by next to nothing, and Bi's in Bi₂Se₃ by over half.", "The gradients are those of the magnetic state, whose order, uneven filling of the orbitals or slight distortion can give a site a gradient or an asymmetry that the structure's symmetry forbids.", "The gradient at Ru depends on how its open d shell is filled, which spin–orbit coupling, left out here, can change. In our tests on four salts of Fe with nearly degenerate d orbitals, the splittings were mostly 1.6 to 3 times too large.", "The remaining notes are on the crystal's structure and ground state.", "The magnetic orders were compared without spin–orbit coupling, which is strong on Ru, and can change which is lowest.", "r²SCAN can choose the wrong magnetic order, or give one to a crystal that really has none."], "caution": "The crystal's structure or ground state is in some doubt; see the notes after the results.", "values": {"sites": {"Ru": {"isomer_shift_mm_per_s": -0.76, "quadrupole_coupling_mm_per_s": -1.72, "Vzz_1e21_V_per_m2": -22.2, "asymmetry": 0.27, "Vzz_axis": "at 87° to its shortest bond (to F)", "contact_hyperfine_field_T": null}}}, "structure": {"cell": {"a": 7.236, "b": 7.398, "c": 10.476}, "sites": [["Tl", "4e", 0, 0.25, 0.5914], ["Zn", "4c", 0.25, 0.25, 0.25], ["Ru", "4a", 0, 0, 0], ["F", "4e", 0, 0.25, 0.3222], ["F", "4e", 0, 0.25, 0.9194], ["F", "16j", 0.201, 0.0478, 0.1227]], "relaxed_in": "r²SCAN", "starting_structure": "a calculated one from the Alexandria database"}, "ground_state": {"method": "r²SCAN", "program": "dft", "energy_above_hull_meV_per_atom": 44, "magnetic_order": "antiferromagnetic"}, "notes_on_the_results": {"notes": ["At Ru the calculation gives a contact hyperfine field of size 23.3 T.", "By Löwdin's projections, Ru's d orbitals hold 6.23 electrons, and dxy + dx²−y² − (dxz + dyz)/2 − dz² is −0.80, with z along the axis of Vzz. These counts move charge from anions to cations, so they compare only between sites with like neighbours, and to about 0.03 electron. A positive imbalance makes Vzz more positive, but uneven p orbitals, which aren't counted, often outweigh it.", "The remaining notes are on the crystal's structure and ground state.", "Without a U, the gap in r²SCAN of a compound with moments on an open d shell can be several times too narrow."]}, "run_times": {"this_property": ["r²SCAN single point with electric field gradients (18 atoms, 5×5×5 k-mesh, spin-polarised): 30 s on 16 vCPUs (Intel Xeon).", "r²SCAN single point (18 atoms, 5×5×5 k-mesh, spin-polarised): 20 s on 16 vCPUs (AMD EPYC).", "Together these used 13 vCPU-minutes."]}}